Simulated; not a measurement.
{"formula": "ZrS3", "space_group": "Pmmn", "property": "the electronic and static permittivities, Born charges and optical vibrations at Γ", "method": {"name": "the dielectric response, starting from the crystal as relaxed in RPBE", "program": "our DFT code", "run_in": "RPBE", "as_run": ["Our DFT code calculated the response to a field and the vibrations at Γ by perturbation theory in RPBE, for the relaxed crystal. The k-mesh may be coarse for the vibrations. It wasn't refined further, since a small error in their forces would change the static permittivity by under 4%."], "by_quantity": ["birefringence: RPBE, of the electrons alone, at long wavelengths; in size", "refractive index: RPBE, of the electrons alone, at long wavelengths"], "in_general": "Perturbation theory gives the electronic permittivity and, except in most magnets, the Born charges. Where it can't take the ground state's functional, another stands in. Harmonic vibrations give the ions' part. Against measurements, r²SCAN's electronic permittivity was typically 5% off (HSE06's 2%), at worst 31% high or 66% low, and the top frequency 3%. Across 120 crystals, r²SCAN's static permittivity was typically 4% off below 20, and 21% above. Our DFT code gives the electrons' response and force constants. A repeat uses VASP. Our own scripts take slopes where runs give only forces or Berry phases, impose symmetry and sum rules, find the modes, and apply Gonze and Lee's formulas.", "caveats": ["In our tests r²SCAN's ε∞ was 7% above measurement in GaAs, but 29% in Cu₂O, whose band edge has d states."]}, "notes": ["Our DFT code calculated the response to a field and the vibrations at Γ by perturbation theory in RPBE, for the relaxed crystal. The k-mesh may be coarse for the vibrations. It wasn't refined further, since a small error in their forces would change the static permittivity by under 4%."], "caution": "Some of these results are doubtful; see the notes after them.", "structure": {"origin_choice": 2, "cell": {"a": 3.679, "b": 5.295, "c": 10.745}, "sites": [["Zr", "2a", 0.25, 0.25, 0.129], ["S", "2b", 0.25, 0.75, 0.0452], ["S", "4e", 0.25, 0.5533, 0.7234]], "relaxed_in": "RPBE", "starting_structure": "a calculated one from the Materials Project"}, "values": {"electronic_permittivity": 5.61, "static_permittivity": 8.8, "refractive_index": 2.369, "birefringence": 0.944, "lowest_optical_vibration_at_Γ_in_cm⁻¹": 65, "highest_vibration_at_Γ_without_the_longitudinal_shift_in_cm⁻¹": 526, "highest_vibration_at_Γ_with_the_longitudinal_shift_in_cm⁻¹": 526}, "notes_on_the_results": {"notes": ["Electronic permittivity ε∞, with the ions held: 7.48 along a, 6.15 along b and 3.21 along c, with a mean of 5.61. Well below the gap and above the vibrations, the mean gives a refractive index of 2.369, and the birefringence is 0.944. Light that passes straight through the layers has indices of 2.479 and 2.735, which differ by 0.256. In RPBE, whose gaps are usually too narrow, the least direct gap is only 1.23 eV, so the index and the figures that follow from it may be too large. In our tests r²SCAN's ε∞ was 7% above measurement in GaAs, but 29% in Cu₂O, whose band edge has d states.", "Born charges in e, as means over directions: Zr +3.29 (principal values +1.23, +2.78 and +5.85), S1 −1.81 (principal values −2.55, −2.23 and −0.64), S2 −0.74 (principal values −1.65, −0.55 and −0.02).", "Static permittivity, with the ions free and the cell held: 14.8 along a, 8.29 along b and 3.37 along c, with a mean of 8.82. For a field straight across the layers it is 3.37. Of the 3.21 that the ions add to the mean, 2.43 comes from the vibration at 219 cm⁻¹ (kinetic energy 51% S and 49% Zr), 0.43 from that at 203 cm⁻¹ (97% S) and 0.29 from that at 270 cm⁻¹ (61% S and 39% Zr). The polar vibrations' mean frequency, weighted by what each adds and taken over inverse squares, is 221 cm⁻¹.", "Optical vibrations at Γ, without the longitudinal shift, run from 65 to 526 cm⁻¹, and number 21. The lowest one's kinetic energy is 75% S and 25% Zr, and the highest one's 99% S. With the field that a long polar wave brings, the highest frequency in any direction is 526 cm⁻¹."], "on_the_method": {"caveats": ["In RPBE, whose gaps are usually too narrow, the least direct gap is only 1.23 eV, so the index and the figures that follow from it may be too large.", "Its layers, chains or molecules are all but unbound in this functional, so its volume probably depends on where the relaxation stopped."]}}, "run_times": {"this_calculation": ["Our DFT code, RPBE DFPT Γ-point phonons, permittivity and Born charges with their ground state (8 atoms, 96 k-points, further k-points of its own for the field's response): 27 s on 16 vCPUs (AMD EPYC)."]}}